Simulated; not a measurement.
{"formula": "Zr8Co2IrCu", "space_group": "C222", "property": "magnetocrystalline anisotropy and orbital moments", "method": {"name": "r²SCAN with spin–orbit coupling, in the projected form, by second variation, summed by tetrahedra", "program": "dft", "known_error": "On 20 ferromagnetic metals in our tests, given their measured structures and orders, it had the measured easy direction for 16 and the anisotropy constant within a factor of two for 10, but another order can reverse its sign. r²SCAN has no unique form for spins that can tilt. On 60 random magnets with small cells, in the DFT code but with smearing, older PAW data and coarser k-meshes, the spin–orbit part in its multicollinear form, which we trust less, differed from the projected form's by a median of 21%, and had the other sign for 6. In the projected form, second variation came within 10% of self-consistent runs for 56 of the 58 of those that had both."}, "notes": ["With so heavy an element, second variation can be a third off a self-consistent result.", "The anisotropy is for 0 K, and includes the dipolar energy. We haven't tested the orbital moments against measurements.", "The remaining notes are on the crystal's structure and ground state.", "r²SCAN puts the magnetic metals Cr, Fe and Co too low in energy beside many of their compounds, so one that has been made can seem unstable, most of all where that element is among its competing phases.", "r²SCAN can give a metal moments that are too large, or that the real one lacks, and can choose the wrong order."], "structure": {"cell": {"a": 5.512, "b": 9.23, "c": 9.031}, "sites": [["Zr", "4k", 0.25, 0.25, 0.5778], ["Zr", "4k", 0.25, 0.25, 0.9181], ["Zr", "8l", 0.2471, 0.0839, 0.2477], ["Co", "2a", 0, 0, 0], ["Co", "2c", 0.5, 0, 0.5], ["Ir", "2b", 0, 0.5, 0], ["Cu", "2d", 0, 0, 0.5]], "relaxed_in": "r²SCAN", "starting_structure": "a calculated one, made by putting other elements into a structure from the Materials Project or the Crystallography Open Database and relaxing it with the learned potential PET-OMat"}, "values": {"anisotropy_constant_MJ_per_m3": 0.015, "anisotropy_energy_meV_per_magnetic_atom": 0.011, "easy_axis": "c", "hard_axis": "a", "direction_is_clear_of_the_k_point_error": false, "orbital_moments_μB": {"spins along c": {"Zr1": -0.008, "Zr2": -0.014, "Zr3": -0.001, "Co1": 0.049, "Co2": 0.054, "Ir": 0.006}, "spins along b": {"Zr1": 0.002, "Zr2": -0.001, "Zr3": -0.002, "Co1": 0.048, "Co2": 0.054, "Ir": 0.004}}}, "ground_state": {"method": "r²SCAN", "program": "dft", "energy_above_hull_meV_per_atom": 48, "magnetic_order": "ferrimagnetic"}, "notes_on_the_results": {"notes": ["In the calculated order, spins are opposed in all of the Co1–Co2 pairs at 5.29 Å and in none of the Co1–Co1 pairs at 5.38 Å. An element's sites are numbered as they come in the structure. The real crystal's pattern can be another.", "Spin–orbit coupling is added to the collinear state by second variation. In r²SCAN the spin moments within atomic spheres are Zr1 −0.09, Zr2 0.04, Co1 −0.80, Co2 1.22, Ir 0.04 μB.", "The easiest direction comes out as c. Spins along b cost 0.0109 meV per magnetic atom more, and along a, the hardest, 0.0908. The barrier between the first two is K = 0.015 MJ/m³, to within about 0.050 from the k-points and how they are summed. K is too near its error, so which direction is easier isn't settled.", "In meV per magnetic atom, the energy along b less that along c is made of −0.0167 from spin–orbit coupling in second variation with smearing, +0.0278 from removing the smearing and −0.0002 from the dipolar fields between the atoms (without a sample's shape). Half the change in each element's spin–orbit energy is Zr +0.0082, Co −0.0060, Ir −0.0131, Cu −0.0085. That splits what two elements cause together equally between them, and would add up to the first part if second order were exact. The shares leave out what removing the smearing adds, so they are at best a rough guide to which element causes the anisotropy.", "Orbital moments are means over a site's atoms, projected on orthogonalised (Löwdin) atomic orbitals, in second variation, and positive where parallel to the atom's spin.", "The dipolar part is summed over the spin density of the run without spin–orbit coupling. It leaves out each atom's field on itself, taking an atom to be all the points that lie nearest to it. With touching spheres as the atoms, it would be −0.0004 meV per magnetic atom, in place of −0.0002.", "In its projected form, r²SCAN sees the spin density only along the direction that is being tested, so a tilt of the spins away from that direction has no exchange field.", "The finest k-mesh has 4,860 points. The directions' energies are summed on it by tetrahedra, which have no smearing but converge more slowly with the k-mesh. The density, the spin and orbital moments and the elements' shares have a Gaussian smearing of 0.1 eV. The PAW data and the cutoff, of 627 eV, are the defaults of the DFT code."]}, "run_times": {"this_property": ["r²SCAN single point (12 atoms, 180 k-points, spin-polarised): 72 s on 8 vCPUs (Intel Xeon).", "NumPy and SciPy, dipolar sum over the spin density: 5 s on 8 vCPUs (Intel Xeon).", "r²SCAN single point with force-theorem magnetic anisotropy, continued from the converged state, 2 runs (12 atoms, 180 k-points, spin-polarised): 5.5 min (1,440-point k-mesh for the non-self-consistent bands) and 14 min (4,860-point k-mesh for the non-self-consistent bands) on 8 vCPUs (Intel Xeon).", "Together these used 2.8 vCPU-hours."]}}